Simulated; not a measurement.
{"subject": "Diffusion of Be along the coincidence interface of Mo(110) with Ti-terminated TiN(111)", "series": ["Solutes and the host's own atoms diffusing along the coincidence interface of Mo(110) with Ti-terminated TiN(111), in which the moving element changes", "Diffusion of Be along interfaces of Mo (bcc), in which the liner or cap changes"], "method": "Plane-wave PAW r²SCAN, at a cutoff of 510 eV, with no spin–orbit coupling, zero-point energy, tunnelling or entropy. The periodic cell has 175 sites and one defect, 7.7 Å from its images. Its size is fixed, as are the atoms at its second interface, 13.5 Å away through the Mo and 9.6 Å on the other side. The perfect crystal's cell has 128 sites, and meshes that are about as dense. A learned potential proposed the defect's forms and the hops between them, some of several atoms at once, from 4.5 Å into the Mo, where heights are negative, to 1.0 Å beyond the interface. The guest wasn't tried on the sites of the TiN or inside that, where it may lie lower. An optimiser of ours then relaxed on r²SCAN's forces the forms that might be lowest, and the forms and saddles of the lowest routes, aiming at 0.03 eV/Å, on 4 k-points and with a Gaussian smearing of 0.25 eV. Those runs had no spin. It passed by those of the host's hops that the potential, corrected by the case's DFT results, put about 0.3 eV or more under their route's top. Hops in which atoms pass from site to site in a ring round the cell were left out. Each relaxed hop was traced from end to end, in steps that move no atom by more than about 1 Å, so a short one may have no points but its ends and its top. No frequencies were calculated. Each energy is a single point on 24 k-points, with a search for lower electronic states, extrapolated from a smearing of 0.15 eV. There the program solves a few k-points and interpolates to the rest, and the search's trials take a coarser mesh. The other methods are such single points on r²SCAN's deciding structures, on 24 k-points, scaled to their own volume of Mo: PBEsol (480 eV, lengths × 0.9932) and RPBE (480 eV, lengths × 1.008). Lengths, charges and moments are r²SCAN's. A route is a chain of hops that carries Be on without end, at least partly along the named direction, and its migration barrier is its highest point over that defect's lowest form. A guest and its vacancy or extra atom travel together, within about half the cell's width, so routes on which they part are left out. Each activation energy counts from the lowest state in its own cell, so where the interface binds the mover it can have a higher one than the crystal and still carry more. An activation energy adds the cost of forming that defect from the lowest state of Be in the same cell, with the host's atoms taken from or given to the perfect crystal.", "known_errors": "In random cases without a gap, a second search, twice as hard and on another potential, changed the easiest direction's value by 0.03 eV on average (2% of the mean value), and by over 0.1 eV in 4 of 32, and the other direction's by 0.02 eV on average (1% of the mean value), and by over 0.1 eV in 3 of 32. In tests, mostly of metals' grain boundaries, a new search in a cell of about twice the area changed the easiest direction's value by 0.15 eV on average (8% of the mean value), and by over 0.1 eV in 7 of 12, and the other direction's by 0.13 eV on average (6% of the mean value), and by over 0.1 eV in 3 of 11. One ordered boundary or interface at 0 K isn't a real one, which is more disordered and has many routes.", "lab_check": "This sort missed its lab check, of activation energies along wires' interfaces. Differences between liners or caps were off by 0.39 eV, or 128% of their measured size. Real liners and caps are often amorphous, and ours are crystals.", "clean_interface": {"method": "r²SCAN", "surface_cells_of_wire_and_partner": [14, 13], "angle_between_their_shortest_lattice_vectors_deg": 0.8, "wire_strain_percent": 0, "partner_principal_strains_percent": [0.2, -2.7], "wire_thickness_A": 13.5, "partner_thickness_A": 9.7, "wire_atoms_in_a_full_layer": 14, "wire_atoms_added_at_the_interface": 0, "wires_outer_layers": [{"atoms": 14, "spacing_from_the_partners_first_layer_A": 2.35}], "pairs_across_the_interface": {"Mo-N": {"shortest_A": 3.59}, "Mo-Ti": {"shortest_A": 2.71, "within_3.77_A": {"pairs_per_nm2": 51.9, "mean_A": 3.07}}}, "work_of_separation_J_m2": 5.09, "work_of_parting_one_layer_within_the_wire_J_m2": 6.05, "found_by": "learned potentials' searches over translations and the number of the wire's atoms, with the lowest forms relaxed in r²SCAN. The orientation and termination were chosen, and the interface was kept sharp."}, "in_the_perfect_crystal": [{"defect": "Be on a site", "searched": {"PET-MAD": {"starts": 5, "forms": 1}, "r²SCAN": {"forms": 1}}, "forms": [{"form": "A", "Be": {"neighbours_A": {"Mo": [2.73, 2.73, 2.73, 2.73, 2.73, 2.73, 2.73, 2.73, 3.09, 3.1, 3.1, 3.1, 3.1, 3.1]}, "next_atom_beyond_those_A": 4.45, "Voronoi_volume_A3": 15.4, "from_the_nearest_Mo_site_A": 0.0, "Bader_charge_e": 0.71}, "over_the_lowest_form_eV": {"r²SCAN": 0.0}}], "lowest_form_over_the_lowest_state_of_Be_here_eV": {"r²SCAN": 0.0, "PBEsol": 0.0, "RPBE": 0.0}}, {"defect": "Be in place of Mo, with one Mo vacancy", "searched": {"PET-MAD": {"starts": 25, "forms": 8, "paths": 19}, "r²SCAN": {"forms": 8, "paths": 2, "further_tops_looked_at": 1}}, "forms": [{"form": "A", "Be": {"neighbours_A": {"Mo": [2.73, 2.73, 2.73, 2.73, 2.73, 2.73, 2.73, 2.74, 3.09, 3.09, 3.09, 3.09, 3.09, 3.1]}, "next_atom_beyond_those_A": 4.45, "Voronoi_volume_A3": 15.4, "from_the_nearest_Mo_site_A": 0.0, "Bader_charge_e": 0.71}, "emptiest_Mo_site_before_it_was_emptied": {"neighbours_A": {"Mo": [2.73, 2.73, 2.73, 2.73, 2.73, 2.73, 2.73, 2.73, 3.15, 3.15, 3.15, 3.15, 3.15, 3.15]}, "next_atom_beyond_those_A": 4.46, "Voronoi_volume_A3": 15.6}, "nearest_atom_to_that_site_now_A": 2.7, "Be_to_that_A": 5.23, "over_the_lowest_form_eV": {"r²SCAN": 0.0}}, {"form": "B", "Be": {"neighbours_A": {"Mo": [2.73, 2.73, 2.73, 2.73, 2.73, 2.73, 2.74, 2.74, 3.09, 3.09, 3.09, 3.09, 3.1, 3.11]}, "next_atom_beyond_those_A": 4.45, "Voronoi_volume_A3": 15.4, "from_the_nearest_Mo_site_A": 0.01, "Bader_charge_e": 0.71}, "emptiest_Mo_site_before_it_was_emptied": {"neighbours_A": {"Mo": [2.73, 2.73, 2.73, 2.73, 2.73, 2.73, 2.73, 2.73, 3.15, 3.15, 3.15, 3.15, 3.15, 3.15]}, "next_atom_beyond_those_A": 4.46, "Voronoi_volume_A3": 15.6}, "nearest_atom_to_that_site_now_A": 2.71, "Be_to_that_A": 6.86, "over_the_lowest_form_eV": {"r²SCAN": 0.01}}, {"form": "C", "Be": {"neighbours_A": {"Mo": [2.7, 2.7, 2.7, 2.72, 2.73, 2.73, 2.73, 3.09, 3.09, 3.09, 3.09, 3.09, 3.09]}, "next_atom_beyond_those_A": 4.44, "Voronoi_volume_A3": 16.7, "from_the_nearest_Mo_site_A": 0.02, "Bader_charge_e": 0.66}, "emptiest_Mo_site_before_it_was_emptied": {"neighbours_A": {"Mo": [2.73, 2.73, 2.73, 2.73, 2.73, 2.73, 2.73, 2.73, 3.15, 3.15, 3.15, 3.15, 3.15, 3.15]}, "next_atom_beyond_those_A": 4.46, "Voronoi_volume_A3": 15.6}, "nearest_atom_to_that_site_now_A": 2.67, "Be_to_that_A": 2.75, "over_the_lowest_form_eV": {"r²SCAN": 0.02}}, {"form": "D", "Be": {"neighbours_A": {"Mo": [2.73, 2.73, 2.73, 2.73, 2.73, 2.73, 2.73, 2.73, 3.08, 3.08, 3.09, 3.1, 3.1, 3.1]}, "next_atom_beyond_those_A": 4.45, "Voronoi_volume_A3": 15.4, "from_the_nearest_Mo_site_A": 0.0, "Bader_charge_e": 0.7}, "emptiest_Mo_site_before_it_was_emptied": {"neighbours_A": {"Mo": [2.73, 2.73, 2.73, 2.73, 2.73, 2.73, 2.73, 2.73, 3.15, 3.15, 3.15, 3.15, 3.15, 3.15]}, "next_atom_beyond_those_A": 4.46, "Voronoi_volume_A3": 15.6}, "nearest_atom_to_that_site_now_A": 2.7, "Be_to_that_A": 4.46, "over_the_lowest_form_eV": {"r²SCAN": 0.06}}, {"form": "E", "Be": {"neighbours_A": {"Mo": [2.7, 2.7, 2.7, 2.7, 2.73, 2.74, 2.74, 2.74, 3.05, 3.08, 3.08, 3.08, 3.08]}, "next_atom_beyond_those_A": 4.42, "Voronoi_volume_A3": 15.5, "from_the_nearest_Mo_site_A": 0.05, "Bader_charge_e": 0.61}, "emptiest_Mo_site_before_it_was_emptied": {"neighbours_A": {"Mo": [2.73, 2.73, 2.73, 2.73, 2.73, 2.73, 2.73, 2.73, 3.15, 3.15, 3.15, 3.15, 3.15, 3.15]}, "next_atom_beyond_those_A": 4.46, "Voronoi_volume_A3": 15.6}, "nearest_atom_to_that_site_now_A": 2.7, "Be_to_that_A": 3.2, "over_the_lowest_form_eV": {"r²SCAN": 0.21}}], "lowest_form_over_the_lowest_state_of_Be_here_eV": {"r²SCAN": 3.07, "PBEsol": 3.0, "RPBE": 2.78}, "main_hops": [{"hop": 1, "between_forms": ["C", "C"], "atoms_that_move_A": [["Be", 2.76]], "Be_at_the_top": {"neighbours_A": {"Mo": [2.59, 2.59, 2.59, 2.59, 2.59, 2.59]}, "next_atom_beyond_those_A": 3.39, "Voronoi_volume_A3": 18.6}, "top_over_its_two_ends_eV": {"r²SCAN": [0.5, 0.5]}, "top_over_the_lowest_form_eV": {"r²SCAN": 0.52}}, {"hop": 2, "between_forms": ["C", "E"], "atoms_that_move_A": [["Mo", 2.64]], "Mo_at_the_top": {"neighbours_A": {"Mo": [2.58, 2.59, 2.72, 2.74, 2.75], "Be": [2.67]}, "next_atom_beyond_those_A": 3.12, "Voronoi_volume_A3": 19.1, "Bader_charge_e": -0.0}, "top_over_its_two_ends_eV": {"r²SCAN": [1.27, 1.08]}, "top_over_the_lowest_form_eV": {"r²SCAN": 1.29}}], "lowest_route_in_any_direction": {"hops_in_a_repeat": 5, "repeat_A": 2.74, "highest_hop": 2, "migration_barrier_eV": {"r²SCAN": 1.29, "PBEsol": 1.21, "RPBE": 1.15}}}, {"defect": "Be as an interstitial, or on a site beside an interstitial Mo atom", "searched": {"PET-MAD": {"starts": 47, "forms": 5, "paths": 98}, "r²SCAN": {"forms": 1, "paths": 1}}, "forms": [{"form": "A", "Be": {"neighbours_A": {"Mo": [2.03, 2.03, 2.26, 2.26, 2.26, 2.26]}, "next_atom_beyond_those_A": 3.52, "Voronoi_volume_A3": 10.3, "from_the_nearest_Mo_site_A": 1.58, "Bader_charge_e": 1.01}, "over_the_lowest_form_eV": {"r²SCAN": 0.0}}], "lowest_form_over_the_lowest_state_of_Be_here_eV": {"r²SCAN": 3.15, "PBEsol": 3.23, "RPBE": 2.99}, "main_hops": [{"hop": 1, "between_forms": ["A", "A"], "atoms_that_move_A": [["Be", 1.58]], "Be_at_the_top": {"neighbours_A": {"Mo": [2.1, 2.1, 2.1, 2.1]}, "next_atom_beyond_those_A": 2.76, "Voronoi_volume_A3": 11.0, "Bader_charge_e": 0.99}, "top_over_its_two_ends_eV": {"r²SCAN": [0.81, 0.81]}, "top_over_the_lowest_form_eV": {"r²SCAN": 0.81}}], "lowest_route_in_any_direction": {"hops_in_a_repeat": 2, "repeat_A": 3.15, "highest_hop": 1, "migration_barrier_eV": {"r²SCAN": 0.81, "PBEsol": 0.74, "RPBE": 0.72}}}], "at_the_interface": [{"defect": "Be on a site", "searched": {"PET-MAD": {"starts": 44, "forms": 28}, "r²SCAN": {"forms": 14}}, "forms": [{"form": "A", "Be": {"height_A": -1.28, "neighbours_A": {"Mo": [2.6, 2.65, 2.67, 2.69, 2.72, 2.78, 2.98, 3.02, 3.05, 3.23], "Ti": [2.75, 3.06, 3.16]}, "next_atom_beyond_those_A": 3.62, "Voronoi_volume_A3": 15.7, "from_the_nearest_Mo_site_A": 0.09, "Bader_charge_e": 0.45}, "over_the_lowest_form_eV": {"r²SCAN": 0.0}}, {"form": "B", "Be": {"height_A": -1.21, "neighbours_A": {"Mo": [2.63, 2.66, 2.73, 2.73, 2.74, 2.78, 2.98, 3.04, 3.06, 3.11], "Ti": [2.75, 2.93, 3.08]}, "next_atom_beyond_those_A": 3.85, "Voronoi_volume_A3": 15.7, "from_the_nearest_Mo_site_A": 0.06, "Bader_charge_e": 0.41}, "over_the_lowest_form_eV": {"r²SCAN": 0.09}}, {"form": "C", "Be": {"height_A": -1.2, "neighbours_A": {"Mo": [2.63, 2.67, 2.71, 2.73, 2.76, 2.78, 2.99, 3.06, 3.06, 3.15], "Ti": [2.75, 2.99, 3.0]}, "next_atom_beyond_those_A": 3.86, "Voronoi_volume_A3": 15.7, "from_the_nearest_Mo_site_A": 0.08, "Bader_charge_e": 0.41}, "over_the_lowest_form_eV": {"r²SCAN": 0.11}}], "lowest_form_over_the_lowest_state_of_Be_here_eV": {"r²SCAN": 0.0, "PBEsol": 0.0, "RPBE": 0.0}}, {"defect": "Be in place of Mo, with one Mo vacancy", "not_calculated": "The learned potential put this defect's forms, and any routes that it found, over 1 eV above another's."}, {"defect": "Be as an interstitial, or on a site beside an interstitial Mo atom", "searched": {"PET-MAD": {"starts": 332, "forms": 81, "paths": 483}, "r²SCAN": {"forms": 14, "paths": 9, "further_tops_looked_at": 22}}, "forms": [{"form": "A", "Be": {"height_A": -0.4, "neighbours_A": {"Mo": [2.15, 2.15, 2.36, 2.37], "Ti": [2.27, 2.3]}, "next_atom_beyond_those_A": 2.9, "Voronoi_volume_A3": 11.1, "from_the_nearest_Mo_site_A": 1.76, "Bader_charge_e": 0.37}, "over_the_lowest_form_eV": {"r²SCAN": 0.0}}, {"form": "B", "Be": {"height_A": -0.4, "neighbours_A": {"Mo": [2.14, 2.15, 2.35, 2.39], "Ti": [2.27, 2.3]}, "next_atom_beyond_those_A": 2.9, "Voronoi_volume_A3": 11.1, "from_the_nearest_Mo_site_A": 1.69, "Bader_charge_e": 0.38}, "over_the_lowest_form_eV": {"r²SCAN": 0.04}}, {"form": "C", "Be": {"height_A": -0.44, "neighbours_A": {"Mo": [2.14, 2.16, 2.33, 2.38], "Ti": [2.26, 2.35]}, "next_atom_beyond_those_A": 2.92, "Voronoi_volume_A3": 11.2, "from_the_nearest_Mo_site_A": 1.66, "Bader_charge_e": 0.42}, "over_the_lowest_form_eV": {"r²SCAN": 0.08}}, {"form": "D", "Be": {"height_A": -0.68, "neighbours_A": {"Mo": [2.1, 2.17, 2.25, 2.36, 2.66], "Ti": [2.27, 2.66]}, "next_atom_beyond_those_A": 3.07, "Voronoi_volume_A3": 11.4, "from_the_nearest_Mo_site_A": 1.29, "Bader_charge_e": 0.72}, "host_atoms_well_off_their_sites": 1, "over_the_lowest_form_eV": {"r²SCAN": 0.96}}], "lowest_form_over_the_lowest_state_of_Be_here_eV": {"r²SCAN": 1.11, "PBEsol": 1.11, "RPBE": 1.04}, "main_hops": [{"hop": 1, "between_forms": ["one that isn't listed", "one that isn't listed"], "atoms_that_move_A": [["Be", 1.54]], "Be_at_the_top": {"height_A": -0.14, "neighbours_A": {"Mo": [2.06, 2.07], "Ti": [2.14, 2.16]}, "next_atom_beyond_those_A": 2.68, "Voronoi_volume_A3": 11.1, "Bader_charge_e": 0.27}, "top_over_the_lowest_form_eV": {"r²SCAN": 1.96}}, {"hop": 2, "between_forms": ["one that isn't listed", "one that isn't listed"], "atoms_that_move_A": [["Be", 2.76], ["Mo", 0.82]], "Be_at_the_top": {"height_A": -0.88, "neighbours_A": {"Mo": [2.06, 2.18, 2.29], "Ti": [2.31]}, "next_atom_beyond_those_A": 2.56, "Voronoi_volume_A3": 12.6, "Bader_charge_e": 0.75}, "top_over_the_lowest_form_eV": {"r²SCAN": 1.96}}, {"hop": 3, "between_forms": ["D", "C"], "atoms_that_move_A": [["Be", 2.76], ["Mo", 0.87]], "Be_at_the_top": {"height_A": -0.15, "neighbours_A": {"Mo": [2.02, 2.18], "Ti": [2.05, 2.3]}, "next_atom_beyond_those_A": 2.53, "Voronoi_volume_A3": 11.7, "Bader_charge_e": 0.38}, "top_over_its_two_ends_eV": {"r²SCAN": [1.0, 1.89]}, "top_over_the_lowest_form_eV": {"r²SCAN": 1.97}}], "lowest_route_along_[-111]": {"hops_in_a_repeat": 8, "repeat_A": {"[-111]": 1.82, "[1-12]": 12.86}, "highest_hop": 3, "migration_barrier_eV": {"r²SCAN": 1.97, "PBEsol": 1.97, "RPBE": 1.89}}, "lowest_route_along_[1-12]": {"hops_in_a_repeat": 8, "repeat_A": {"[-111]": 1.82, "[1-12]": 12.86}, "highest_hop": 3, "migration_barrier_eV": {"r²SCAN": 1.97, "PBEsol": 1.97, "RPBE": 1.89}}}], "result": {"in the perfect crystal": {"carried_in_r²SCAN_by": "Be as an interstitial, or on a site beside an interstitial Mo atom", "activation_energy_eV": {"r²SCAN": 3.95, "PBEsol": 3.96, "RPBE": 3.72}}, "along [-111]": {"carried_in_r²SCAN_by": "Be as an interstitial, or on a site beside an interstitial Mo atom", "activation_energy_eV": {"r²SCAN": 3.08, "PBEsol": 3.08, "RPBE": 2.93}}, "along [1-12]": {"carried_in_r²SCAN_by": "Be as an interstitial, or on a site beside an interstitial Mo atom", "activation_energy_eV": {"r²SCAN": 3.08, "PBEsol": 3.08, "RPBE": 2.93}}, "segregation_energy_eV_negative_if_bound": {"r²SCAN": -0.19, "PBEsol": -0.12, "RPBE": -0.15}, "easiest_top_over_the_lowest_state_in_the_perfect_crystal_eV": {"r²SCAN": 2.89, "PBEsol": 2.95, "RPBE": 2.78}, "easiest_direction_less_the_perfect_crystal_eV": {"r²SCAN": -0.87, "PBEsol": -0.89, "RPBE": -0.79}, "agreement": "The methods agree on the sign. In r²SCAN, PBEsol and RPBE the activation energy is lower along the interface. They span 0.10 eV, or 11% of the largest.", "with_the_segregation_energy_counted": {"about": "That difference plus the segregation energy is the change in the activation energy of the flux of Be, while it's dilute and in equilibrium with the perfect crystal. A strongly bound one soon fills its sites, and then gains less.", "easiest_direction_less_the_perfect_crystal_eV": {"r²SCAN": -1.06, "PBEsol": -1.01, "RPBE": -0.93}, "agreement": "The methods agree on the sign. In r²SCAN, PBEsol and RPBE that flux has a lower activation energy along the interface. They span 0.13 eV, or 12% of the largest."}, "log10_rates": {"about": "The common logarithm of (kT/h) exp(−E/kT), per second, with that activation energy as E. The prefactor is assumed, and entropies and correlation are left out, so it may be off by a few powers of ten.", "at_100_C": {"easiest direction": {"r²SCAN": -28.7, "PBEsol": -28.7, "RPBE": -26.7, "spread": 2.0}, "perfect crystal": {"r²SCAN": -40.5, "PBEsol": -40.6, "RPBE": -37.4, "spread": 3.2}}, "at_400_C": {"easiest direction": {"r²SCAN": -9.9, "PBEsol": -9.9, "RPBE": -8.8, "spread": 1.1}, "perfect crystal": {"r²SCAN": -16.4, "PBEsol": -16.5, "RPBE": -14.7, "spread": 1.8}}}}, "structures": {"of": "Be as an interstitial, or on a site beside an interstitial Mo atom, at the interface, relaxed in r²SCAN", "cell_A": [[7.2762, 2.5725, 0.0], [-1.819, 12.8626, 0.0], [1.4082, 1.3979, 23.1221]], "interface_at_z_A": 11.56, "symbols": "N N N N N N N N N N N N N Ti Ti Ti Ti Ti Ti Ti Ti Ti Ti Ti Ti Ti Mo Mo Mo Mo Mo Mo Mo Mo Mo Mo Mo Mo Mo Mo Ti Ti Ti Ti Ti Ti Ti Ti Ti Ti Ti Ti Ti N N N N N N N N N N N N N Ti Ti Ti Ti Ti Ti Ti Ti Ti Ti Ti Ti Ti N N N N N N N N N N N N N Ti Ti Ti Ti Ti Ti Ti Ti Ti Ti Ti Ti Ti Mo Mo Mo Mo Mo Mo Mo Mo Mo Mo Mo Mo Mo Mo Mo Mo Mo Mo Mo Mo Mo Mo Mo Mo Mo Mo Mo Mo Mo Mo Mo Mo Mo Mo Mo Mo Mo Mo Mo Mo Mo Mo Mo Mo Mo Mo Mo Mo Mo Mo Mo Mo Mo Mo Mo Mo Mo Mo Mo Mo Mo Mo Mo Mo Mo Mo Mo Mo Mo Mo Be", "lowest_form_A": [[0.02, 13.75, 18.85], [1.5, 11.16, 18.86], [6.19, 3.46, 18.85], [5.85, 13.73, 18.86], [7.36, 11.15, 18.87], [1.68, 6.02, 18.86], [2.94, 13.74, 18.85], [4.42, 11.15, 18.86], [5.99, 8.58, 18.86], [7.6, 6.03, 18.85], [3.03, 8.58, 18.87], [4.64, 6.02, 18.85], [3.26, 3.46, 18.85], [1.85, 2.61, 20.04], [1.47, 12.88, 20.05], [6.18, 5.19, 20.03], [5.85, 15.46, 20.05], [-0.0, 10.3, 20.05], [1.55, 7.74, 20.03], [4.77, 2.6, 20.05], [4.37, 12.88, 20.05], [5.86, 10.31, 20.04], [7.5, 7.76, 20.02], [2.92, 10.3, 20.05], [4.52, 7.74, 20.02], [3.21, 5.19, 20.02], [-0.44, 14.19, 22.39], [3.23, 3.9, 22.43], [2.43, 6.52, 22.39], [1.53, 9.12, 22.4], [0.56, 11.66, 22.37], [5.93, 3.9, 22.41], [5.13, 6.5, 22.4], [4.26, 9.12, 22.4], [3.32, 11.68, 22.38], [2.31, 14.2, 22.38], [7.82, 6.48, 22.42], [6.98, 9.1, 22.39], [6.07, 11.69, 22.39], [5.07, 14.22, 22.37], [4.36, 12.84, 12.72], [6.07, 10.33, 12.85], [1.42, 12.88, 12.74], [2.98, 10.29, 12.82], [4.68, 7.8, 12.72], [6.18, 5.18, 12.73], [0.04, 10.31, 12.77], [1.71, 7.73, 12.77], [3.28, 5.18, 12.73], [4.71, 2.6, 12.73], [0.35, 5.18, 12.74], [1.81, 2.6, 12.73], [5.79, 15.46, 12.73], [2.95, 12.02, 13.94], [4.55, 9.48, 13.95], [0.01, 12.03, 13.94], [1.56, 9.45, 13.95], [3.19, 6.91, 13.91], [4.7, 4.32, 13.92], [5.9, 12.04, 13.95], [0.25, 6.88, 13.94], [1.78, 4.32, 13.92], [3.26, 1.74, 13.93], [6.12, 6.91, 13.91], [7.62, 4.32, 13.93], [4.36, 14.59, 13.92], [2.91, 13.73, 15.12], [4.46, 11.18, 15.16], [-0.02, 13.74, 15.13], [1.51, 11.17, 15.15], [3.1, 8.61, 15.15], [4.64, 6.04, 15.12], [5.84, 13.74, 15.13], [0.15, 8.6, 15.17], [1.71, 6.04, 15.14], [3.23, 3.46, 15.13], [6.04, 8.61, 15.15], [7.57, 6.04, 15.13], [6.15, 3.46, 15.13], [1.48, 12.89, 16.4], [3.01, 10.31, 16.41], [5.83, 15.46, 16.39], [0.06, 10.32, 16.41], [1.64, 7.74, 16.4], [3.2, 5.17, 16.39], [4.41, 12.89, 16.4], [5.96, 10.31, 16.41], [7.53, 7.74, 16.39], [1.79, 2.6, 16.39], [4.58, 7.74, 16.39], [6.14, 5.17, 16.38], [4.72, 2.6, 16.39], [1.47, 14.6, 17.65], [2.98, 12.02, 17.66], [7.63, 4.32, 17.66], [0.05, 12.02, 17.66], [1.56, 9.44, 17.65], [3.12, 6.87, 17.65], [4.4, 14.6, 17.65], [5.9, 12.01, 17.66], [7.45, 9.44, 17.65], [1.75, 4.31, 17.65], [4.5, 9.44, 17.65], [6.08, 6.88, 17.64], [4.69, 4.31, 17.65], [4.59, 14.11, 1.47], [0.95, 1.24, 1.49], [0.05, 3.82, 1.52], [6.44, 8.97, 1.49], [5.52, 11.55, 1.46], [1.86, 14.11, 1.48], [2.77, 3.82, 1.51], [1.89, 6.4, 1.5], [0.98, 8.97, 1.47], [0.05, 11.54, 1.46], [5.5, 3.82, 1.5], [4.61, 6.4, 1.52], [3.71, 8.97, 1.48], [2.78, 11.55, 1.46], [3.7, 12.82, 3.69], [5.51, 15.4, 3.7], [6.42, 5.11, 3.72], [5.51, 7.68, 3.72], [4.61, 10.25, 3.7], [0.96, 12.82, 3.7], [1.88, 2.53, 3.72], [0.96, 5.11, 3.72], [0.06, 7.68, 3.7], [-0.85, 10.25, 3.69], [4.6, 2.53, 3.71], [3.69, 5.11, 3.72], [2.78, 7.68, 3.7], [1.88, 10.25, 3.69], [2.79, 11.54, 5.93], [4.61, 14.12, 5.93], [5.51, 3.82, 5.94], [4.6, 6.39, 5.94], [3.69, 8.97, 5.93], [0.07, 11.55, 5.92], [0.97, 1.25, 5.94], [0.05, 3.82, 5.95], [6.41, 8.97, 5.94], [5.51, 11.54, 5.93], [1.88, 14.12, 5.94], [2.78, 3.82, 5.95], [1.86, 6.39, 5.93], [0.96, 8.97, 5.91], [1.9, 10.26, 8.13], [3.73, 12.85, 8.15], [4.61, 2.54, 8.17], [3.68, 5.08, 8.16], [2.73, 7.63, 8.09], [-0.81, 10.31, 8.09], [5.53, 15.43, 8.16], [6.42, 5.1, 8.17], [5.47, 7.66, 8.17], [4.6, 10.25, 8.19], [0.99, 12.85, 8.15], [1.88, 2.53, 8.18], [0.93, 5.08, 8.17], [0.02, 7.68, 8.14], [0.92, 8.97, 10.37], [2.8, 11.6, 10.34], [1.96, 14.16, 10.39], [2.76, 3.8, 10.4], [1.77, 6.28, 10.36], [5.72, 11.84, 10.28], [4.69, 14.22, 10.37], [5.53, 3.83, 10.4], [4.55, 6.3, 10.38], [3.4, 8.64, 10.33], [0.16, 11.65, 10.35], [1.03, 1.28, 10.4], [7.28, 6.36, 10.4], [6.37, 8.93, 10.38], [4.56, 10.25, 11.16]], "top_of_the_easiest_route_A": [[0.02, 13.75, 18.85], [1.5, 11.16, 18.86], [6.19, 3.46, 18.85], [5.85, 13.73, 18.86], [7.36, 11.15, 18.87], [1.68, 6.02, 18.86], [2.94, 13.74, 18.85], [4.42, 11.15, 18.86], [5.99, 8.58, 18.86], [7.6, 6.03, 18.85], [3.03, 8.58, 18.87], [4.64, 6.02, 18.85], [3.26, 3.46, 18.85], [1.85, 2.61, 20.04], [1.47, 12.88, 20.05], [6.18, 5.19, 20.03], [5.85, 15.46, 20.05], [-0.0, 10.3, 20.05], [1.55, 7.74, 20.03], [4.77, 2.6, 20.05], [4.37, 12.88, 20.05], [5.86, 10.31, 20.04], [7.5, 7.76, 20.02], [2.92, 10.3, 20.05], [4.52, 7.74, 20.02], [3.21, 5.19, 20.02], [-0.44, 14.19, 22.39], [3.23, 3.9, 22.43], [2.43, 6.52, 22.39], [1.53, 9.12, 22.4], [0.56, 11.66, 22.37], [5.93, 3.9, 22.41], [5.13, 6.5, 22.4], [4.26, 9.12, 22.4], [3.32, 11.68, 22.38], [2.31, 14.2, 22.38], [7.82, 6.48, 22.42], [6.98, 9.1, 22.39], [6.07, 11.69, 22.39], [5.07, 14.22, 22.37], [4.43, 12.87, 12.77], [6.06, 10.3, 12.76], [1.58, 12.97, 13.04], [3.05, 10.32, 12.74], [4.7, 7.75, 12.74], [6.2, 5.16, 12.72], [0.11, 10.28, 12.82], [1.75, 7.74, 12.75], [3.28, 5.17, 12.72], [4.74, 2.6, 12.74], [0.37, 5.17, 12.72], [1.82, 2.59, 12.74], [5.86, 15.42, 12.71], [3.04, 12.01, 14.0], [4.57, 9.47, 13.91], [0.07, 12.04, 14.0], [1.62, 9.46, 13.94], [3.21, 6.9, 13.91], [4.72, 4.32, 13.93], [5.94, 12.02, 13.95], [0.26, 6.9, 13.91], [1.79, 4.32, 13.92], [3.28, 1.82, 14.01], [6.14, 6.9, 13.91], [7.64, 4.3, 13.92], [4.41, 14.6, 13.94], [2.97, 13.77, 15.2], [4.5, 11.17, 15.15], [-0.01, 13.76, 15.17], [1.56, 11.16, 15.19], [3.12, 8.61, 15.13], [4.66, 6.05, 15.13], [5.9, 13.75, 15.14], [0.17, 8.59, 15.15], [1.72, 6.04, 15.13], [3.24, 3.48, 15.15], [6.06, 8.61, 15.14], [7.58, 6.04, 15.13], [6.18, 3.46, 15.12], [1.5, 12.89, 16.43], [3.04, 10.3, 16.41], [5.84, 15.46, 16.4], [0.09, 10.31, 16.41], [1.65, 7.74, 16.39], [3.21, 5.18, 16.39], [4.44, 12.88, 16.42], [5.98, 10.3, 16.4], [7.54, 7.74, 16.38], [1.8, 2.61, 16.4], [4.6, 7.74, 16.39], [6.15, 5.17, 16.38], [4.74, 2.62, 16.41], [1.48, 14.61, 17.67], [2.98, 12.02, 17.67], [7.64, 4.32, 17.66], [0.06, 12.02, 17.67], [1.57, 9.43, 17.65], [3.13, 6.88, 17.64], [4.41, 14.6, 17.66], [5.91, 12.01, 17.65], [7.46, 9.44, 17.65], [1.75, 4.31, 17.65], [4.51, 9.44, 17.65], [6.08, 6.88, 17.64], [4.7, 4.32, 17.66], [4.56, 14.1, 1.46], [0.92, 1.23, 1.48], [0.02, 3.81, 1.51], [6.42, 8.95, 1.48], [5.49, 11.53, 1.46], [1.83, 14.09, 1.47], [2.74, 3.8, 1.5], [1.86, 6.38, 1.5], [0.95, 8.96, 1.46], [0.02, 11.53, 1.46], [5.46, 3.8, 1.49], [4.58, 6.38, 1.51], [3.68, 8.95, 1.47], [2.76, 11.53, 1.46], [3.63, 12.8, 3.67], [5.44, 15.38, 3.69], [6.37, 5.08, 3.7], [5.46, 7.66, 3.7], [4.56, 10.22, 3.68], [0.9, 12.8, 3.68], [1.82, 2.51, 3.7], [0.91, 5.08, 3.71], [0.01, 7.65, 3.69], [-0.91, 10.23, 3.67], [4.54, 2.51, 3.69], [3.64, 5.08, 3.71], [2.73, 7.65, 3.69], [1.82, 10.22, 3.68], [2.7, 11.5, 5.89], [4.51, 14.08, 5.89], [5.41, 3.8, 5.93], [4.52, 6.36, 5.94], [3.61, 8.92, 5.91], [-0.03, 11.51, 5.88], [0.88, 1.23, 5.92], [-0.03, 3.79, 5.94], [6.35, 8.92, 5.92], [5.42, 11.48, 5.87], [1.79, 14.08, 5.92], [2.7, 3.79, 5.94], [1.8, 6.35, 5.93], [0.89, 8.92, 5.9], [1.77, 10.2, 8.09], [3.58, 12.78, 8.09], [4.49, 2.51, 8.15], [3.59, 5.07, 8.18], [2.67, 7.64, 8.15], [-1.01, 10.16, 8.01], [5.38, 15.4, 8.08], [6.32, 5.07, 8.17], [5.41, 7.63, 8.16], [4.5, 10.18, 8.08], [0.87, 12.79, 8.09], [1.78, 2.49, 8.18], [0.87, 5.06, 8.17], [-0.04, 7.63, 8.13], [0.81, 8.92, 10.37], [2.84, 11.51, 10.25], [1.78, 14.05, 10.4], [2.68, 3.78, 10.4], [1.71, 6.33, 10.38], [5.41, 11.46, 10.36], [4.42, 14.11, 10.33], [5.42, 3.8, 10.39], [4.45, 6.34, 10.39], [3.54, 8.88, 10.37], [-0.34, 11.36, 10.0], [0.9, 1.23, 10.36], [7.21, 6.34, 10.4], [6.26, 8.89, 10.37], [1.03, 11.86, 11.41]]}, "run_times": ["search for forms and paths on the learned potential PET-MAD, 25 runs (127 to 176 atoms): 1 to 1,739 s each on 8 vCPUs (AMD EPYC 9755).", "search for forms and paths on the learned potential PET-MAD, 2 runs (174 to 176 atoms): 3,068 to 12,360 s each on 16 vCPUs (AMD EPYC 9755).", "force constants on the learned potential PET-MAD, from which DFT's optimiser starts, 14 runs (175 to 176 atoms): 58 to 330 s each on 8 vCPUs (AMD EPYC 9755).", "r²SCAN relaxations of forms, paths and saddles in the DFT code, 21 runs (175 to 176 atoms): 24 to 153 s each on one H100.", "r²SCAN single point, with a search for lower electronic states, in the DFT code, 20 runs (127 to 176 atoms): 35 to 71 s each on one H100.", "PBEsol stresses of the perfect crystal, for its lattice, in the DFT code (1 atoms): 5 s on 16 vCPUs (AMD EPYC).", "PBEsol single point, with a search for lower electronic states, in the DFT code, 11 runs (127 to 176 atoms): 28 to 46 s each on one H100.", "RPBE stresses of the perfect crystal, for its lattice, in the DFT code (1 atoms): 4 s on 16 vCPUs (AMD EPYC).", "RPBE single point, with a search for lower electronic states, in the DFT code, 11 runs (127 to 176 atoms): 19 to 38 s each on one H100.", "r²SCAN single point, with a search for lower electronic states, in the DFT code (175 atoms): 56 s on one H200.", "PBEsol single point, with a search for lower electronic states, in the DFT code (175 atoms): 27 s on one H200.", "RPBE single point, with a search for lower electronic states, in the DFT code (175 atoms): 27 s on one H200.", "r²SCAN relaxations of forms, paths and saddles in the DFT code, 12 runs (127 to 129 atoms): 528 to 1,677 s each on 8 vCPUs (AMD EPYC 9755).", "r²SCAN single point, with a search for lower electronic states, in the DFT code (128 atoms): 387 s on 16 vCPUs (AMD EPYC).", "PBEsol single point, with a search for lower electronic states, in the DFT code (128 atoms): 217 s on 16 vCPUs (AMD EPYC).", "RPBE single point, with a search for lower electronic states, in the DFT code (128 atoms): 160 s on 16 vCPUs (AMD EPYC)."]}